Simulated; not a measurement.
{"formula": "Fr2CaBr4", "space_group": "I4/mmm", "property": "refractive index and optical absorption", "method": {"name": "r²SCAN+rVV10 by independent particles, moved to HSE06's gap, without excitons, local fields, phonons or spin–orbit coupling", "program": "dft", "known_error": "In our tests on 54 crystals with direct gaps over 1.2 eV, it missed the refractive index measured below the gap by 3% on average, while Abbe numbers were about a quarter too high, and absorption near the edge was often only half the measured."}, "notes": ["The onsets rest on HSE06's gap, which is too narrow in such halides, and leave out excitons, which lower a real edge and so take back part of that error. In our tests on five, that gap lay from 1.5 eV under the measured edge of absorption to 0.3 above it.", "The remaining notes are on the crystal's structure and ground state.", "Nearly all the compounds of Fr from which the hull is built are copies of like elements' compounds, so a missing competing phase is likelier than usual.", "The gap of a halide in r²SCAN+rVV10 is typically 25 to 35% too narrow, by our tests.", "With spin–orbit coupling a gap in r²SCAN+rVV10 is usually too narrow, so it needn't be nearer the real one than the gap without."], "caution": "Some of these results are doubtful; see the notes after them.", "structure": {"cell": {"a": 5.635, "c": 18.223}, "sites": [["Fr", "4e", 0, 0, 0.3574], ["Ca", "2a", 0, 0, 0], ["Br", "4c", 0, 0.5, 0], ["Br", "4e", 0, 0, 0.158]], "relaxed_in": "r²SCAN+rVV10", "starting_structure": "a guess, made by putting other elements into another crystal's structure, with its cell estimated from like compounds, by learned potentials and a fit to DFT's volumes"}, "values": {"refractive_index_at_long_wavelengths": 1.71, "electronic_permittivity": 2.91, "refractive_index_at_589_nm": 1.74, "refractive_index_at_589_nm_by_polarisation": {"across c": 1.73, "along c": 1.74}, "birefringence_at_long_wavelengths": 0.007, "birefringence_at_589_nm": 0.007, "abbe_number": 36, "onset_of_direct_absorption_at_1_per_μm_eV": 5.43, "onset_above_band_gap_eV": 0.1, "onset_of_direct_absorption_at_10_per_μm_eV": 6.34, "direct_absorption_at_589_nm_per_μm": 0, "efficiency_of_an_ideal_solar_cell_0.5_μm_thick_by_direct_absorption_percent": 0.0}, "ground_state": {"method": "r²SCAN+rVV10", "program": "dft", "energy_above_hull_meV_per_atom": 9, "magnetic_order": "none"}, "notes_on_the_results": {"notes": ["Every transition is moved up by 0.61 eV, which makes the least direct gap 5.41 eV, as in HSE06. The band gap in HSE06 is 5.33 eV, and without phonons nothing is absorbed between the two.", "The transition across r²SCAN+rVV10's least direct gap, at Γ, is allowed: its Kane energy 2|p|²/m is 6.93 eV, as a mean over polarisations (6.8 across c and 7.2 along c). That is summed over the 3 transitions within about 0.03 eV of the lowest.", "The polarisations' onsets lie close together: their spread, from where one reaches 1 per μm to where all do, is 0.03 eV.", "Up to 12 eV, the mean ε₂, smoothed by 0.1 eV, has peaks of 3.8 at 6.9 eV, 3.7 at 8.2 eV and 4.1 at 9.2 eV.", "Spin–orbit coupling, which is left out, narrows the least direct gap by 0.22 eV, and may move the onsets by as much."]}, "run_times": {"this_property": ["HSE06 single point with band energies (7 atoms, 25 k-points, bands at 5 k-points): 16 s on 16 vCPUs (Intel Xeon).", "r²SCAN+rVV10 single point with independent-particle optics, 2 runs (7 atoms, 75 k-points): 48 s (1 k-point for the optics, 31 empty bands) and 3.0 min (54 empty bands, k·p interpolation between the k-points) on 4 vCPUs (Intel Xeon).", "Together these used 19 vCPU-minutes."]}}